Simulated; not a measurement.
{"formula": "La3Co2Ga4", "space_group": "C2/m", "property": "magnetic ground state among collinear orders", "method": {"name": "r²SCAN", "program": "dft", "known_error": "On metals of V to Ni other than oxides and halides in our tests, it told rightly whether a magnet has a net moment or is an antiferromagnet in 82 of 96, made strong magnets' net moments 14% too large on average, and gave moments to 13 of 22 that have no magnetic order. Its competing phases and elements may have used any of our builds. Put on one zero, their energies agreed within 0.13 meV per atom in nine of ten, but about one magnetic run in fifty ended in another state."}, "notes": ["The moments are spins alone, and a site's is that within a sphere whose radius is about 0.4 of its atom's shortest bond.", "A label such as La2 counts that element's sites, in the structure's order.", "r²SCAN puts the magnetic metals Cr, Fe and Co too low in energy beside many of their compounds, so one that has been made can seem unstable, most of all where that element is among its competing phases.", "Plain r²SCAN's moments in the antiferromagnetic metals that we tested were about right where the measured ones are large, but 1 to 2 μB too high where those are about 2 μB or less. Plain r²SCAN also gives moments, small or large, to many metals that have no magnetic order."], "caution": "Some of these results are doubtful; see the notes after them.", "values": {"magnetic_order": "antiferromagnetic", "kind_of_order_is_decided_in_this_method": true, "net_moment_μB_per_formula_unit": 0.0, "site_moments_μB": {"La2": [0.08, -0.08], "Co": [1.47, -1.47]}, "list_of_orders": [{"order": "the ground state's order (spins opposed in half of the Co–Co pairs at 3.27 Å, none at 4.93 Å, all at 6.49 Å, all at 6.69 Å and none at 6.74 Å)", "energy_meV_per_magnetic_atom": -33}, {"order": "spins opposed in half of the Co–Co pairs at 3.27 Å, none at 4.93 Å, all at 6.49 Å, all at 6.69 Å and all at 6.74 Å", "energy_meV_per_magnetic_atom": -28}, {"order": "spins opposed in half of the Co–Co pairs at 3.27 Å, all at 4.93 Å, all at 6.49 Å, none at 6.69 Å and all at 6.74 Å", "energy_meV_per_magnetic_atom": -23}, {"order": "spins opposed in half of the Co–Co pairs at 3.27 Å, all at 4.93 Å, none at 6.49 Å, none at 6.69 Å and all at 6.74 Å", "energy_meV_per_magnetic_atom": -21}, {"order": "spins opposed in all of the Co–Co pairs at 3.27 Å, all at 4.93 Å, all at 6.49 Å, all at 6.69 Å and all at 6.74 Å", "energy_meV_per_magnetic_atom": -3.2}, {"order": "parallel spins", "energy_meV_per_magnetic_atom": 0}]}, "structure": {"cell": {"a": 10.494, "b": 4.52, "c": 8.365, "beta": 99.58}, "sites": [["La", "2a", 0, 0, 0], ["La", "4i", 0.3883, 0, 0.3024], ["Co", "4i", 0.3077, 0, 0.6294], ["Ga", "4i", 0.1108, 0, 0.4167], ["Ga", "4i", 0.2831, 0, 0.912]], "relaxed_in": "r²SCAN", "starting_structure": "a calculated one from the Alexandria database"}, "ground_state": {"method": "r²SCAN", "program": "dft", "energy_above_hull_meV_per_atom": 97}, "notes_on_the_results": {"notes": ["By their coarse meshes of k-points, the list's energies can be several meV off.", "Spins are opposed in half of the Co–Co pairs at 3.22 Å and in all at 4.52 Å. The spins form (110) layers 1.6 to 2.5 Å apart, two up and two down.", "This is the lowest state found from 14 collinear starts. The list's distances and energies, per Co, are from rougher runs with fewer k-points, on the structure relaxed from parallel spins. With the two compared states relaxed and with the full k-points, this state lies 42 meV per Co below parallel spins. The list leaves out further states, from −17.3 up.", "In its magnetic order, a distortion shifts atoms by up to 0.04 Å, which is averaged out in the structure that is given."]}}